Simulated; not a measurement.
{"formula": "Al2Si2O5(OH)4", "space_group": "Cc", "property": "Bader charges", "method": {"name": "r²SCAN+rVV10, with Bader's analysis of the density", "program": "our DFT code", "known_error": "In our tests on over 100 crystals, our DFT code's and VASP's mean charges of an element differed by 0.01 e in the median, and by about 0.3 e at most, in perchlorates, where our DFT code's match a calculation with all the electrons."}, "notes": ["Sites are numbered by element in the order of the structure's list, and are given only where an element's atoms differ by 0.05 e or more.", "A Bader charge is not an oxidation state: in a salt it's usually smaller, and in an alloy it also counts how the atoms share the space.", "Our own script averages the atoms' charges, and gives any maximum of the density on a bond between two like atoms of a non-metal or metalloid to those atoms.", "The remaining notes are on the crystal's structure and ground state.", "The gap in r²SCAN+rVV10 is typically 20 to 30% too narrow, by our tests."], "values": {"mean_charges_e": {"Al": 2.6, "H": 0.61, "Si": 3.35, "O": -1.59}, "charges_of_unlike_sites_e": {"O1": -1.45, "O2": -1.49, "O3": -1.7, "O4": -1.68, "O5": -1.47, "O6": -1.69, "O7": -1.7, "O8": -1.49, "O9": -1.68}, "mean_basin_volumes_Å3": {"Al": 3.2, "H": 2.4, "Si": 2.7, "O": 15.4}}, "structure": {"cell": {"a": 8.837, "b": 5.125, "c": 14.429, "beta": 98.96}, "sites": [["Al", "4a", 0, 0.0771, 0], ["Al", "4a", 0.1638, 0.4172, 0.5001], ["H", "4a", 0.0525, 0.4032, 0.1331], ["H", "4a", 0.2616, 0.0188, 0.5859], ["H", "4a", 0.3701, 0.4247, 0.1318], ["H", "4a", 0.4054, 0.1765, 0.9193], ["Si", "4a", 0.1009, 0.2414, 0.8079], ["Si", "4a", 0.2717, 0.2716, 0.3091], ["O", "4a", 0.0014, 0.2311, 0.4253], ["O", "4a", 0.0345, 0.3928, 0.0655], ["O", "4a", 0.1171, 0.2704, 0.9202], ["O", "4a", 0.1484, 0.5135, 0.7617], ["O", "4a", 0.1648, 0.1049, 0.5673], ["O", "4a", 0.21, -0.0153, 0.278], ["O", "4a", 0.3097, 0.3055, 0.4211], ["O", "4a", 0.3483, 0.4545, 0.0651], ["O", "4a", 0.4247, 0.3168, 0.261]], "relaxed_in": "r²SCAN+rVV10", "starting_structure": "a measured one from the Crystallography Open Database"}, "ground_state": {"method": "r²SCAN+rVV10", "program": "our DFT code", "energy_above_hull_meV_per_atom": 9, "magnetic_order": "none"}, "run_times": {"this_property": ["Our DFT code, r²SCAN+rVV10 single point with Bader charges (34 atoms, 120 k-points): 22 s on 16 vCPUs (AMD EPYC)."]}}